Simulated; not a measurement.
{"formula": "Zr2RuPtBi2", "space_group": "I-42d", "property": "Mössbauer parameters", "of": {"nucleus": "99Ru"}, "method": {"name": "r²SCAN", "program": "dft", "known_error": "In our tests its isomer shifts missed 11 measured ones by 0.06 mm/s on average, of a range of 1.9."}, "notes": ["The parameters are for atoms at rest. Velocities are for the γ ray of 89.4 keV. The coupling is eQVzz, for the excited level's tabulated quadrupole moment Q of +231 mb (Stone, IAEA, INDC(NDS)-0833, 2021).", "The isomer shift is against Ru metal, from the density at the nucleus by a straight line that is fitted to the measured shifts of 11 sites. Four of those are complex ions, which we calculated in salts of our own choice. We haven't compared this nucleus's calculated couplings with measured ones.", "Spin–orbit coupling is left out, which can move the gradients at and beside Pt and Bi. In our tests it moved some heavy elements' by next to nothing, and Bi's in Bi₂Se₃ by over half."], "caution": "The crystal's structure or ground state is in some doubt; see the notes after the results.", "values": {"sites": {"Ru": {"isomer_shift_mm_per_s": -0.4, "quadrupole_coupling_mm_per_s": 0.04, "Vzz_1e21_V_per_m2": 0.48, "asymmetry": 0, "Vzz_axis": "along c"}}}, "structure": {"cell": {"a": 6.461, "c": 12.878}, "sites": [["Zr", "8d", 0.2462, 0.25, 0.125], ["Ru", "4a", 0, 0, 0], ["Pt", "4b", 0, 0, 0.5], ["Bi", "8d", 0.7591, 0.25, 0.125]], "relaxed_in": "r²SCAN", "starting_structure": "a calculated one from the Open Quantum Materials Database"}, "ground_state": {"method": "r²SCAN", "program": "dft", "energy_above_hull_meV_per_atom": 0, "magnetic_order": "none"}, "notes_on_the_results": {"notes": ["By Löwdin's projections, Ru's d orbitals hold 7.63 electrons, and dxy + dx²−y² − (dxz + dyz)/2 − dz² is +0.02, with z along the axis of Vzz. These counts move charge from anions to cations, so they compare only between sites with like neighbours, and to about 0.03 electron. A positive imbalance makes Vzz more positive, but uneven p orbitals, which aren't counted, often outweigh it.", "The remaining notes are on the crystal's structure and ground state.", "Spin–orbit coupling narrows the gap in r²SCAN little, if at all. In our tests on such compounds of Pb, Bi or Po, that gap was typically 20 to 30% narrower than HSE06's, which may itself be too wide."]}, "run_times": {"this_property": ["r²SCAN single point with electric field gradients (12 atoms, 147 k-points): 19 s on 4 vCPUs (AMD EPYC).", "r²SCAN single point (12 atoms, 147 k-points): 20 s on 4 vCPUs (AMD EPYC).", "Together these used 2.6 vCPU-minutes."]}}